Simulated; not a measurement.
{"series": "added H (3/2 for each (1×1) cell), on bare fcc (110) faces of the class: metal", "what_changes": "the material, and with it the slab's cell and thickness", "about": "These values are gathered from the members' own records, and the series may have further members that aren't given here. A pair of members is compared in the methods that have both. The methods disagree on it if two put it in opposite orders, each by more than any stated margin, and it's otherwise too close to tell if one is within that margin. Signs are counted likewise. A percentage is null where the mean size is within the margin. Agreement between methods doesn't show that they're right.", "quantities": [{"quantity": "the mean energy of 1/2 H₂(g) → H(surface), in eV", "methods_and_checks": [{"for": ["bare Al(110), at 13.3 per nm²", "bare Cu(110), at 16.7 per nm²"], "about": "r²SCAN+rVV10, on the lowest structures that a search on learned potentials and DFT's relaxations found. A mean or a change counts from the starting surface. RPBE and rev-vdW-DF2 are single points on the r²SCAN+rVV10 structures and lattice, and of those only rev-vdW-DF2 has dispersion. The cell keeps the untreated lattice, so a modified layer can be strained. Energies have no zero-point, thermal or spin–orbit terms, and none is a barrier. Against measurements, r²SCAN+rVV10 overbound atoms on metals by a mean 12% of their bonds (28% for halogens), where RPBE erred by 5%, and its shifts of levels were off by 38%. Both missed our marks."}, {"for": ["bare Ni(110), at 17.7 per nm²"], "about": "r²SCAN+rVV10, on the lowest structures that a search on learned potentials and DFT's relaxations found. A mean or a change counts from the starting surface. The cell keeps the untreated lattice, so a modified layer can be strained. Energies have no zero-point, thermal or spin–orbit terms, and none is a barrier. Against measurements, r²SCAN+rVV10 overbound atoms on metals by a mean 12% of their bonds (28% for halogens), where RPBE erred by 5%, and its shifts of levels were off by 38%. Both missed our marks."}], "members": [{"member": "bare Al(110), at 13.3 per nm²", "note": "Back bonds broken in the cell: 10. Added atoms that lie beneath a neighbour: 0. Atoms other than H, N, O, S and halogens that lie over 1.2 Å from the starting places that they best match: 2 Al (up to 2.9 Å). New bonds among the surface's own atoms: 4 Al–Al.", "r²SCAN+rVV10": -0.02, "RPBE": 0.12, "rev-vdW-DF2": 0.01}, {"member": "bare Cu(110), at 16.7 per nm²", "note": "Back bonds broken in the cell: 10. Added atoms that lie beneath a neighbour: 1. Atoms other than H, N, O, S and halogens that lie over 1.2 Å from the starting places that they best match: 2 Cu (up to 4.3 Å). New bonds among the surface's own atoms: 7 Cu–Cu. A structure with no broken back bond, and no added atom beneath a neighbour, is within 0.01 eV for each added atom, which is too near to rank.", "r²SCAN+rVV10": -0.22, "RPBE": 0.05, "rev-vdW-DF2": -0.08}, {"member": "bare Ni(110), at 17.7 per nm²", "note": "The added atoms lie on the surface, and break none of its back bonds. Its own record lists a doubt.", "r²SCAN+rVV10": -0.48, "RPBE": -0.25, "rev-vdW-DF2": -0.42}], "agreement": {"margin": 0.03, "RPBE against r²SCAN+rVV10": {"on_each_member's_sign": {"agree": 1, "disagree": 1, "too_close_to_tell": 1}, "on_each_pair's_order": {"agree": 3, "disagree": 0}, "mean_difference": 0.213, "mean_absolute_difference_as_percent_of_the_mean_size": 88.9, "mean_absolute_difference_in_changes_between_members_as_percent_of_their_mean_size": 28.3}, "rev-vdW-DF2 against r²SCAN+rVV10": {"on_each_member's_sign": {"agree": 2, "disagree": 0, "too_close_to_tell": 1}, "on_each_pair's_order": {"agree": 3, "disagree": 0}, "mean_difference": 0.0767, "mean_absolute_difference_as_percent_of_the_mean_size": 31.9, "mean_absolute_difference_in_changes_between_members_as_percent_of_their_mean_size": 23.9}}}, {"quantity": "the change of the work function, in eV", "methods_and_checks": [{"for": ["bare Al(110), at 13.3 per nm²", "bare Cu(110), at 16.7 per nm²"], "about": "r²SCAN+rVV10, on the lowest structures that a search on learned potentials and DFT's relaxations found. A mean or a change counts from the starting surface. RPBE and rev-vdW-DF2 are single points on the r²SCAN+rVV10 structures and lattice, and of those only rev-vdW-DF2 has dispersion. The cell keeps the untreated lattice, so a modified layer can be strained. Energies have no zero-point, thermal or spin–orbit terms, and none is a barrier. Against measurements, r²SCAN+rVV10 overbound atoms on metals by a mean 12% of their bonds (28% for halogens), where RPBE erred by 5%, and its shifts of levels were off by 38%. Both missed our marks. A rebuilt layer's shift of levels depends on the structure that its search ended in, which all the methods share. In 76 such layers a second search moved it by a mean 22% (0.24 eV) in r²SCAN+rVV10, and by up to 2 eV, with a change of sign. It moved 78 plain overlayers' shifts by a mean 4%, and seven of those by 0.05 to 0.5 eV."}, {"for": ["bare Ni(110), at 17.7 per nm²"], "about": "r²SCAN+rVV10, on the lowest structures that a search on learned potentials and DFT's relaxations found. A mean or a change counts from the starting surface. The cell keeps the untreated lattice, so a modified layer can be strained. Energies have no zero-point, thermal or spin–orbit terms, and none is a barrier. Against measurements, r²SCAN+rVV10 overbound atoms on metals by a mean 12% of their bonds (28% for halogens), where RPBE erred by 5%, and its shifts of levels were off by 38%. Both missed our marks."}], "members": [{"member": "bare Al(110), at 13.3 per nm²", "r²SCAN+rVV10": 0.36, "RPBE": 0.38, "rev-vdW-DF2": 0.36}, {"member": "bare Cu(110), at 16.7 per nm²", "r²SCAN+rVV10": 0.05, "RPBE": 0.07, "rev-vdW-DF2": 0.02}, {"member": "bare Ni(110), at 17.7 per nm²", "note": "Its own record lists a doubt.", "r²SCAN+rVV10": 0.98, "RPBE": 0.71, "rev-vdW-DF2": 0.62}], "agreement": {"margin": 0.03, "RPBE against r²SCAN+rVV10": {"on_each_member's_sign": {"agree": 3, "disagree": 0}, "on_each_pair's_order": {"agree": 3, "disagree": 0}, "mean_difference": -0.0767, "mean_absolute_difference_as_percent_of_the_mean_size": 22.3, "mean_absolute_difference_in_changes_between_members_as_percent_of_their_mean_size": 31.2}, "rev-vdW-DF2 against r²SCAN+rVV10": {"on_each_member's_sign": {"agree": 2, "disagree": 0, "too_close_to_tell": 1}, "on_each_pair's_order": {"agree": 3, "disagree": 0}, "mean_difference": -0.13, "mean_absolute_difference_as_percent_of_the_mean_size": 28.1, "mean_absolute_difference_in_changes_between_members_as_percent_of_their_mean_size": 38.7}}}]}